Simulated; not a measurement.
{"formula": "CaTiO3", "space_group": "Pm-3m", "property": "Seebeck coefficient against doping and temperature", "of": {"carriers": "holes"}, "method": {"name": "Boltzmann equation at a constant relaxation time, on HSE06's bands with spin–orbit coupling, as our own script fitted them to its levels and r²SCAN's", "program": "The DFT code and BoltzTraP2 26.3.1"}, "notes": ["BoltzTraP2 interpolated the bands from 165 k-points that symmetry leaves distinct, and misses further points near the edges by about 1 meV.", "Each mass is that of one parabolic band with as many holes and the same conductivity or Seebeck coefficient.", "While one sign of carrier conducts, the coefficient depends on how the relaxation time changes with energy, and not on its length. The second set of values has scattering in proportion to the density of states, which in doped crystals missed measurements by more, nearly always falling short, and sometimes had the wrong sign.", "Doping only moves the Fermi level in the static crystal's bands, which is crude at 10²¹ per cm³. Phonon drag and polarons are left out, and whether the crystal can be so doped or so heated isn't calculated.", "The remaining notes are on the crystal's structure and ground state.", "The gap in r²SCAN is typically 20 to 30% too narrow, by our tests."], "caution": "Some of these results are doubtful; see the notes after them.", "structure": {"cell": {"a": 3.852}, "sites": [["Ca", "1a", 0, 0, 0], ["Ti", "1b", 0.5, 0.5, 0.5], ["O", "3c", 0, 0.5, 0.5]], "relaxed_in": "r²SCAN", "starting_structure": "a calculated one from the Materials Project"}, "values": {"net_doping_per_cm3": [1e+18, 1e+19, 1e+20, 1e+21], "seebeck_coefficient_microvolt_per_K": {"300 K": [704, 506, 311, 139], "600 K": [794, 596, 398, 206], "900 K": [837, 639, 441, 245]}, "seebeck_coefficient_with_scattering_by_density_of_states_microvolt_per_K": {"300 K": [628, 430, 242, 100], "600 K": [749, 551, 355, 179], "900 K": [808, 610, 413, 224]}, "conductivity_over_relaxation_time_1e18_per_ohm_m_s": {"300 K": [0.016, 0.16, 1.6, 16], "600 K": [0.016, 0.16, 1.6, 16], "900 K": [0.016, 0.16, 1.6, 16]}, "fermi_level_below_the_valence_band_top_eV": {"300 K": [-0.14, -0.08, -0.02, 0.07], "600 K": [-0.34, -0.22, -0.1, 0.04], "900 K": [-0.56, -0.38, -0.2, -0.01]}, "conductivity_mass_in_electron_masses": {"300 K": [1.7, 1.7, 1.7, 1.7], "600 K": [1.8, 1.8, 1.8, 1.8], "900 K": [1.8, 1.8, 1.8, 1.8]}, "seebeck_mass_in_electron_masses": {"300 K": [5.1, 5.1, 5.2, 5.5], "600 K": [5.1, 5.1, 5.1, 5.1], "900 K": [4.8, 4.8, 4.8, 4.7]}, "highest_power_factor_over_relaxation_time_1e10_W_per_m_K2_s": {"300 K": 31, "600 K": 68, "900 K": 94}, "doping_at_that_power_factor_per_cm3": {"300 K": 1e+21, "600 K": 1e+21, "900 K": 1e+21}, "seebeck_coefficient_at_that_power_factor_microvolt_per_K": {"300 K": 139, "600 K": 206, "900 K": 245}, "gap_of_these_bands_eV": 3.39}, "ground_state": {"method": "r²SCAN", "program": "dft", "energy_above_hull_meV_per_atom": 66, "magnetic_order": "none"}, "notes_on_the_results": {"notes": ["The bands are r²SCAN's, corrected by a fit to HSE06's own levels at 58 k-points. Near the edges the fit misses a point that is left out of it by about 1 meV, on average.", "The bands have a gap of 3.39 eV, against a gap of 2.31 eV in r²SCAN with spin–orbit coupling.", "Within 0.3 eV of their top, the valence bands have maxima at R (one valley, shared by 2 bands) and at R (one valley, 0.02 eV lower). Valleys with a barrier of under 15 meV between them count as one.", "The highest power factor is sought among the dopings of 10¹⁷ to 10²¹ per cm³ that give the coefficient the carriers' own sign, and leave the Fermi level within 0.5 eV of the gap. At 300, 600 and 900 K it is still rising at one of those limits.", "The remaining notes are on the crystal's structure and ground state.", "The crystal lies 66 meV per atom above another structure of this formula, a measured one (COD 1567488) in space group Pnma."], "on_the_method": {"known_error": "In our only tests with gaps over 1 eV in r²SCAN, on three oxides and TiCoSb, whose gaps reach 2.2 eV, it fell short of all 14 measured coefficients, typically by a third."}}, "run_times": {"this_property": ["r²SCAN+SOC single point with band energies, 4 runs (5 atoms, 256 k-points): from 7 s (bands at 10 k-points) to 9 s (bands at 40 k-points) on 4 vCPUs (AMD EPYC), summing to 32 s.", "r²SCAN+SOC single point with band energies (5 atoms, 256 k-points, bands at 124 k-points): 12 s on 16 vCPUs (Intel Xeon).", "Gaussian-process model of a hybrid's correction to the bands, 3 runs: 2 s each on 4 vCPUs (AMD EPYC), summing to 6 s.", "HSE06+SOC single point with band energies, 2 runs (5 atoms, 5×5×5 k-mesh, light settings): 30 s (bands at 20 k-points) and 46 s (bands at 28 k-points) on 16 vCPUs.", "BoltzTraP2, band interpolation and Boltzmann transport (5 atoms, 6 bands, 165 irreducible k-points): 8 s on 4 vCPUs (AMD EPYC).", "BoltzTraP2, band interpolation and search for valleys (5 atoms, 6 bands, 165 irreducible k-points): 5 s on 4 vCPUs (AMD EPYC).", "Together these used 27 vCPU-minutes."]}}